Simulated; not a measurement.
{"material": "TiN on GaSb(110)", "family": "semiconductors under one contact", "design": {"semiconductor": "GaSb", "face": "(110)", "contact": "TiN"}, "name": "TiN on GaSb(110)", "semiconductor": "GaSb", "semiconductor_face": "(110)", "contact": "TiN", "contact_structure": "rock salt", "contact_space_group": "Fm-3m", "spin": "none, so any magnetic order is left out", "terminating_element": null, "segregated_element": null, "method": "Periodic cells of alternating semiconductor and contact, each with two interfaces and its own orientation of the contact, which takes the strain. The learned potential PET-MAD chose each cell's endings and arrangement. Our DFT code then relaxed all but the semiconductor's middle in r²SCAN (PAW, 480 eV). A barrier joins r²SCAN's Fermi level to the bulk's HSE06 band edges through the electrostatic potential in that middle, with spin–orbit coupling in the valence edge. It and the interface energy are means of the cell's two interfaces. The interface energy is against the bulk semiconductor and the strained contact, whose strain energy is the learned potential's, at the chemical potentials given, which are in the middle of any range that is left free, and against the pure element for any added atoms. That with no reservoir has each cell at the potentials that favour it least, of those that the two crystals allow. A relaxation has settled once its forces are under 0.12 eV/Å and the next step promises under 0.03 eV, or once they are under 0.35 eV/Å and two steps have gained under 0.03 eV.", "check_against_measurements": {"summary": "The calculated electron barriers were compared with 84 published values, for cleanly laid metals and a few silicides on 16 semiconductors, and their difference between two semiconductors under one contact was 0.42 eV off (root mean square), or 0.38 eV without two partly finished cases. Diamond, SiC, GaN and ZnO were then set aside, as their barriers had been 0.6 to 1.2 eV off in separate checks of changing the contact, and on the other eleven it was 0.30 eV off, against 0.58 eV for predicting none, with barriers that were 0.16 eV too low on average, and nearly 0.4 eV on ZnS, ZnTe and CdTe. The difference between two contacts on one III–V crystal was worse than predicting none, and so was that between two nitrides or other such compounds on Si or Ge. On Ge, counting a later comparison, six of the seven contacts that were calculated under 0.35 eV measure 0.49 to 0.60. The ordered alloys, InAs, GaSb, AlSb, AlP, BP, BAs, BeTe, CdSe, the polar faces of CdS, compound contacts on any of these but Si and Ge, hole barriers, interface energies and the effect of changing the face are unchecked.", "properties": {"electron barrier": {"bar": "missed, with an error in a change of 0.42 eV, against a bar of 0.40 and 1.50 for predicting no change, once two partly finished cases are counted", "least_change_taken_as_resolved": "0.45 eV"}}, "failed": {"a barrier's change between two contacts on one III–V crystal": "an error in a change of 0.22 eV, against a bar of 0.40 and 0.17 for predicting no change", "a barrier's change between two nitrides or other such compounds on Si or Ge": "an error in a change of 0.36 eV, against a bar of 0.40 and 0.26 for predicting no change"}}, "notes": ["with one cell, the barrier is that of the arrangement found, and another search could give a different one", "every interface is clean and at 0 K; the search lets the outer 3 to 4 Å of each crystal mix, which for a reactive metal can take up most or all of the contact, as that may be only 11 Å thick", "the search is short and can miss the lowest arrangement, and the barriers have no image lowering or band bending", "the k-mesh is shifted to leave out the zone's centre, so states at a band's very edge aren't sampled; a negative barrier means that the Fermi level lies in the band, and its size is rough", "VASP supplied the band edges' small steps from the k-mesh to the true extrema, and the spin–orbit shift"], "electron_barrier_eV": 0.51, "hole_barrier_eV": 0.03, "hse06_band_gap_eV": 0.54, "interface_energy_J_per_m2": 1.59, "interface_energy_with_no_reservoir_J_per_m2": 1.66, "values_are": "means over the cells", "cells_without_a_result": 0, "barrier_standard_error_eV": 0.14, "barrier_standard_error_is": "from the 0.14 eV by which such a contact's cells usually scatter", "chemical_potentials_against_the_elements_eV": {"Ga": -0.23, "Sb": -0.23, "Ti": -1.95, "N": -1.95}, "cells": [{"contact_face": "(100)", "contact_strains_percent": [2.5, -3.4], "area_angstrom2": 53.2, "formula": "Ga30N42Sb28Ti42", "electron_barrier_eV": 0.51, "hole_barrier_eV": 0.03, "interface_energy_J_per_m2": 1.59, "k_mesh": [4, 4, 1], "largest_force_eV_per_angstrom": 0.071, "relaxation_settled": true, "thickest_mixed_layer_angstrom": 0.0, "contact_atoms": 84, "contact_atoms_over_3.6_angstrom_from_the_semiconductors": 66, "structure_from_the_learned_potential": {"lattice_angstrom": [[0.0, 6.132, 0.0], [-8.672, 0.0, 0.0], [-0.745, 3.044, 47.154]], "species": ["N", "N", "N", "N", "N", "N", "Ti", "Ti", "Ti", "Ti", "Ti", "Ti", "Ti", "Ti", "Ti", "Ti", "Ti", "N", "N", "N", "Ti", "N", "N", "N", "Ga", "Sb", "Ga", "Ga", "Sb", "Ga", "Sb", "Sb", "Ga", "Sb", "Ga", "Ga", "Sb", "Ga", "Sb", "Sb", "Ga", "Sb", "Sb", "Ga", "Ga", "Sb", "Sb", "Ga", "Ga", "Sb", "Sb", "Ga", "Ga", "Sb", "Sb", "Ga", "Ga", "Sb", "Sb", "Ga", "Ga", "Sb", "Sb", "Ga", "Ga", "Ga", "Sb", "Sb", "Ga", "Sb", "Ga", "Ga", "Sb", "Ga", "Sb", "Sb", "Ga", "Sb", "Ga", "Ga", "Sb", "Ga", "N", "N", "N", "Ti", "N", "N", "N", "Ti", "Ti", "Ti", "Ti", "Ti", "Ti", "Ti", "Ti", "Ti", "Ti", "Ti", "N", "N", "N", "N", "N", "N", "N", "N", "N", "N", "N", "N", "Ti", "Ti", "Ti", "Ti", "Ti", "Ti", "N", "N", "N", "N", "N", "N", "Ti", "Ti", "Ti", "Ti", "Ti", "Ti", "N", "N", "N", "N", "N", "N", "Ti", "Ti", "Ti", "Ti", "Ti", "Ti"], "cartesian_positions_angstrom": [[-2.882, 2.31, -19.314], [-5.777, 2.31, -19.312], [-8.665, 2.312, -19.313], [-8.665, 5.378, -19.304], [-2.89, 5.383, -19.306], [-5.768, 5.383, -19.306], [-7.218, 3.851, -19.347], [-1.444, 3.852, -19.346], [-4.332, 3.834, -19.34], [-7.222, 0.775, -19.328], [-1.44, 0.775, -19.328], [-4.331, 0.801, -19.316], [-8.666, 2.308, -17.304], [-5.786, 5.356, -17.285], [-2.875, 5.356, -17.285], [-5.81, 2.342, -17.245], [-2.849, 2.343, -17.249], [-4.329, 3.855, -17.238], [-1.445, 3.848, -17.232], [-7.213, 3.848, -17.233], [-8.666, 5.39, -17.194], [-1.427, 0.778, -17.187], [-7.23, 0.777, -17.185], [-4.329, 0.78, -17.158], [-4.319, 1.295, -15.08], [-8.666, 4.498, -14.329], [-2.334, 3.0, -14.232], [-6.321, 3.001, -14.245], [-4.325, 4.91, -14.026], [-8.666, 6.074, -12.113], [-6.509, 1.567, -11.956], [-2.156, 1.562, -11.951], [-4.335, 0.074, -11.749], [-8.669, 4.654, -9.817], [-2.121, 3.073, -9.774], [-6.546, 3.071, -9.773], [-4.334, 4.557, -9.702], [0.002, 6.128, -7.604], [-2.16, 1.539, -7.594], [-6.508, 1.538, -7.594], [-4.334, 6.137, -7.581], [-4.336, 4.599, -5.42], [0.0, 4.599, -5.42], [-2.168, 3.066, -5.42], [-6.504, 3.066, -5.42], [-2.168, 1.533, -3.252], [-6.504, 1.533, -3.252], [0.0, 0.0, -3.252], [-4.336, 0.0, -3.252], [0.0, 4.599, -1.084], [-4.336, 4.599, -1.084], [-6.504, 3.066, -1.084], [-2.168, 3.066, -1.084], [-6.504, 1.533, 1.084], [-2.168, 1.533, 1.084], [-4.336, 0.0, 1.084], [0.0, 0.0, 1.084], [-4.336, 4.599, 3.252], [0.0, 4.599, 3.252], [-2.168, 3.066, 3.252], [-6.504, 3.066, 3.252], [-2.168, 1.533, 5.42], [-6.504, 1.533, 5.42], [0.0, 0.0, 5.42], [-4.336, 0.0, 5.42], [-2.171, 3.065, 7.584], [-4.346, 4.6, 7.592], [0.002, 4.601, 7.593], [-6.508, 3.06, 7.604], [-2.174, 1.485, 9.706], [-4.387, 6.132, 9.771], [-8.635, 6.129, 9.776], [-6.512, 1.579, 9.814], [-2.179, 3.131, 11.756], [-4.356, 4.62, 11.95], [-0.0, 4.617, 11.954], [-6.513, 2.995, 12.11], [-2.174, 1.826, 14.031], [-4.173, 6.051, 14.232], [-0.18, 6.048, 14.241], [-6.513, 1.416, 14.326], [-2.186, 4.349, 15.072], [-2.186, 3.824, 17.156], [-7.956, 3.82, 17.179], [-5.087, 3.82, 17.18], [-6.523, 2.3, 17.192], [-7.973, 0.758, 17.225], [-5.071, 0.759, 17.227], [-2.187, 0.764, 17.233], [-0.706, 5.384, 17.241], [-3.667, 5.383, 17.246], [-0.733, 2.269, 17.277], [-3.642, 2.269, 17.281], [-6.522, 5.351, 17.3], [-2.187, 3.841, 19.314], [-7.97, 3.816, 19.324], [-5.079, 3.816, 19.325], [-2.188, 0.746, 19.335], [-7.974, 0.761, 19.342], [-5.076, 0.761, 19.344], [-0.747, 2.294, 19.3], [-3.626, 2.294, 19.302], [-6.523, 2.288, 19.3], [-0.739, 5.353, 19.307], [-6.523, 5.355, 19.308], [-3.634, 5.353, 19.308], [-2.186, 3.823, 21.45], [-7.968, 3.822, 21.46], [-5.077, 3.822, 21.462], [-2.186, 0.757, 21.466], [-7.967, 0.757, 21.466], [-5.077, 0.757, 21.466], [-0.742, 5.357, 21.431], [-6.523, 5.356, 21.426], [-3.633, 5.357, 21.431], [-0.74, 2.291, 21.423], [-6.523, 2.292, 21.431], [-3.634, 2.291, 21.424], [-0.74, 2.291, 23.571], [-6.521, 2.291, 23.577], [-3.631, 2.291, 23.574], [-0.74, 5.355, 23.575], [-6.521, 5.355, 23.573], [-3.63, 5.355, 23.574], [-7.968, 3.824, 23.576], [-5.077, 3.824, 23.578], [-2.186, 3.824, 23.573], [-7.968, 0.759, 23.576], [-5.077, 0.758, 23.575], [-2.186, 0.759, 23.576], [-7.967, 0.758, 25.683], [-5.076, 0.758, 25.682], [-2.184, 0.758, 25.682], [-7.966, 3.823, 25.688], [-5.075, 3.824, 25.7], [-2.185, 3.823, 25.687], [-6.523, 2.293, 25.728], [-3.63, 2.293, 25.727], [-0.74, 2.293, 25.721], [-6.522, 5.358, 25.721], [-3.631, 5.358, 25.72], [-0.741, 5.357, 25.726]]}, "structure_relaxed_in_r2scan": {"lattice_angstrom": [[0.0, 6.132, 0.0], [-8.672, 0.0, 0.0], [-0.745, 3.043, 47.148]], "species": ["N", "N", "N", "N", "N", "N", "Ti", "Ti", "Ti", "Ti", "Ti", "Ti", "Ti", "Ti", "Ti", "Ti", "Ti", "N", "N", "N", "Ti", "N", "N", "N", "Ga", "Sb", "Ga", "Ga", "Sb", "Ga", "Sb", "Sb", "Ga", "Sb", "Ga", "Ga", "Sb", "Ga", "Sb", "Sb", "Ga", "Sb", "Sb", "Ga", "Ga", "Sb", "Sb", "Ga", "Ga", "Sb", "Sb", "Ga", "Ga", "Sb", "Sb", "Ga", "Ga", "Sb", "Sb", "Ga", "Ga", "Sb", "Sb", "Ga", "Ga", "Ga", "Sb", "Sb", "Ga", "Sb", "Ga", "Ga", "Sb", "Ga", "Sb", "Sb", "Ga", "Sb", "Ga", "Ga", "Sb", "Ga", "N", "N", "N", "Ti", "N", "N", "N", "Ti", "Ti", "Ti", "Ti", "Ti", "Ti", "Ti", "Ti", "Ti", "Ti", "Ti", "N", "N", "N", "N", "N", "N", "N", "N", "N", "N", "N", "N", "Ti", "Ti", "Ti", "Ti", "Ti", "Ti", "N", "N", "N", "N", "N", "N", "Ti", "Ti", "Ti", "Ti", "Ti", "Ti", "N", "N", "N", "N", "N", "N", "Ti", "Ti", "Ti", "Ti", "Ti", "Ti"], "cartesian_positions_angstrom": [[-2.878, 2.316, -19.311], [-5.784, 2.316, -19.307], [-8.669, 2.313, -19.301], [-8.668, 5.381, -19.302], [-2.889, 5.385, -19.291], [-5.774, 5.385, -19.294], [-7.216, 3.854, -19.319], [-1.448, 3.853, -19.306], [-4.329, 3.843, -19.33], [-7.222, 0.771, -19.312], [-1.444, 0.774, -19.317], [-4.33, 0.8, -19.269], [-8.669, 2.312, -17.283], [-5.8, 5.362, -17.26], [-2.865, 5.36, -17.256], [-5.828, 2.338, -17.234], [-2.838, 2.344, -17.234], [-4.332, 3.84, -17.248], [-1.45, 3.852, -17.194], [-7.213, 3.852, -17.207], [-8.667, 5.364, -17.177], [-1.439, 0.778, -17.191], [-7.222, 0.781, -17.183], [-4.332, 0.788, -17.129], [-4.326, 1.31, -15.074], [-8.662, 4.479, -14.332], [-2.329, 2.998, -14.253], [-6.322, 2.999, -14.253], [-4.325, 4.906, -14.091], [-8.665, 6.055, -12.105], [-6.509, 1.565, -11.957], [-2.15, 1.565, -11.956], [-4.329, 0.063, -11.763], [-8.668, 4.664, -9.803], [-2.112, 3.074, -9.768], [-6.553, 3.073, -9.768], [-4.333, 4.546, -9.724], [0.002, 6.142, -7.59], [-2.162, 1.537, -7.596], [-6.506, 1.537, -7.596], [-4.334, 6.13, -7.591], [-4.336, 4.599, -5.42], [0.0, 4.599, -5.42], [-2.168, 3.066, -5.42], [-6.504, 3.066, -5.42], [-2.168, 1.533, -3.252], [-6.504, 1.533, -3.252], [0.0, 0.0, -3.252], [-4.336, 0.0, -3.252], [0.0, 4.599, -1.084], [-4.336, 4.599, -1.084], [-6.504, 3.066, -1.084], [-2.168, 3.066, -1.084], [-6.504, 1.533, 1.084], [-2.168, 1.533, 1.084], [-4.336, 0.0, 1.084], [0.0, 0.0, 1.084], [-4.336, 4.599, 3.252], [0.0, 4.599, 3.252], [-2.168, 3.066, 3.252], [-6.504, 3.066, 3.252], [-2.168, 1.533, 5.42], [-6.504, 1.533, 5.42], [0.0, 0.0, 5.42], [-4.336, 0.0, 5.42], [-2.172, 3.06, 7.592], [-4.344, 4.6, 7.595], [0.0, 4.6, 7.595], [-6.508, 3.072, 7.592], [-2.174, 1.473, 9.724], [-4.395, 6.132, 9.769], [-8.627, 6.132, 9.77], [-6.511, 1.59, 9.804], [-2.179, 3.118, 11.766], [-4.358, 4.621, 11.958], [0.001, 4.621, 11.958], [-6.515, 2.978, 12.108], [-2.182, 1.826, 14.094], [-4.18, 6.051, 14.256], [-0.185, 6.05, 14.256], [-6.519, 1.4, 14.335], [-2.185, 4.36, 15.077], [-2.182, 3.833, 17.132], [-7.964, 3.825, 17.186], [-5.075, 3.822, 17.194], [-6.519, 2.277, 17.18], [-7.973, 0.765, 17.208], [-5.064, 0.764, 17.197], [-2.182, 0.753, 17.251], [-0.686, 5.383, 17.236], [-3.676, 5.388, 17.236], [-0.716, 2.274, 17.262], [-3.65, 2.273, 17.258], [-6.518, 5.356, 17.286], [-2.185, 3.844, 19.271], [-7.965, 3.815, 19.316], [-5.07, 3.818, 19.32], [-2.186, 0.755, 19.333], [-7.971, 0.766, 19.321], [-5.067, 0.765, 19.309], [-0.74, 2.297, 19.297], [-3.626, 2.297, 19.294], [-6.519, 2.293, 19.305], [-0.731, 5.36, 19.31], [-6.518, 5.357, 19.304], [-3.636, 5.36, 19.314], [-2.183, 3.827, 21.435], [-7.963, 3.828, 21.444], [-5.077, 3.824, 21.444], [-2.182, 0.756, 21.446], [-7.966, 0.762, 21.449], [-5.076, 0.762, 21.453], [-0.731, 5.357, 21.458], [-6.524, 5.363, 21.446], [-3.633, 5.355, 21.461], [-0.732, 2.3, 21.446], [-6.523, 2.294, 21.465], [-3.634, 2.293, 21.442], [-0.741, 2.294, 23.568], [-6.519, 2.294, 23.583], [-3.63, 2.295, 23.576], [-0.74, 5.359, 23.582], [-6.519, 5.359, 23.569], [-3.63, 5.362, 23.576], [-7.966, 3.822, 23.576], [-5.065, 3.826, 23.564], [-2.194, 3.826, 23.588], [-7.966, 0.755, 23.576], [-5.068, 0.764, 23.594], [-2.192, 0.765, 23.557], [-7.966, 0.762, 25.702], [-5.078, 0.756, 25.706], [-2.184, 0.761, 25.699], [-7.969, 3.828, 25.707], [-5.076, 3.827, 25.717], [-2.182, 3.823, 25.708], [-6.528, 2.3, 25.706], [-3.626, 2.292, 25.709], [-0.736, 2.294, 25.686], [-6.528, 5.357, 25.693], [-3.627, 5.354, 25.691], [-0.736, 5.362, 25.706]]}}], "notes_on_the_results": {"notes": ["the search could add or remove atoms at the chemical potentials given, as if from a reservoir, and the interface energy includes what that gained; had the two crystals been their only source, with pure elements left over, the same cells would give 1.66 J/m², or less if those elements reacted in turn", "the calculated gap is 0.2 to 0.4 eV narrower than the measured one"]}, "run_times": ["structure search with the learned potential PET-MAD, 5 runs (119 to 202 atoms): 533 to 1,123 s each on 16 vCPUs (AMD EPYC).", "r²SCAN relaxation in our DFT code (142 atoms): 202 s on 16 vCPUs (AMD EPYC).", "r²SCAN single point in our DFT code (142 atoms): 1,166 s on 16 vCPUs (AMD EPYC)."]}